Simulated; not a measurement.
{"formula": "Pd8AuBi2", "space_group": "C2/m", "property": "electric field gradients and quadrupole couplings", "method": {"name": "r²SCAN", "program": "our DFT code", "known_error": "These runs use's own PAW data, which differ from the ground state's."}, "notes": ["Spin–orbit coupling is left out, which can move the gradients at and beside Au and Bi. In our tests it moved some heavy elements' by next to nothing, and Bi's in Bi₂Se₃ by over half."], "caution": "Some of these results are doubtful; see the notes after them.", "structure": {"cell": {"a": 14.808, "b": 4.12, "c": 6.548, "beta": 109.79}, "sites": [["Pd", "4i", 0.0851, 0, 0.4524], ["Pd", "4i", 0.172, 0, 0.9148], ["Pd", "4i", 0.3584, 0, 0.8057], ["Pd", "4i", 0.4637, 0, 0.2656], ["Au", "2a", 0, 0, 0], ["Bi", "4i", 0.2909, 0, 0.335]], "relaxed_in": "r²SCAN", "starting_structure": "a calculated one from the Alexandria database"}, "values": {"sites": {"Pd1": {"Vzz_1e21_V_per_m2": -4.3, "asymmetry": 0.31, "isotope": "105Pd", "quadrupole_coupling_size_MHz": 68.7, "highest_NQR_line_MHz": 20.2}, "Pd2": {"Vzz_1e21_V_per_m2": 3.17, "asymmetry": 0.69, "isotope": "105Pd", "quadrupole_coupling_size_MHz": 50.6, "highest_NQR_line_MHz": 14.1}, "Pd3": {"Vzz_1e21_V_per_m2": 2.97, "asymmetry": 0.97, "isotope": "105Pd", "quadrupole_coupling_size_MHz": 47.3, "highest_NQR_line_MHz": 12.6}, "Pd4": {"Vzz_1e21_V_per_m2": 3.58, "asymmetry": 0.54, "isotope": "105Pd", "quadrupole_coupling_size_MHz": 57.1, "highest_NQR_line_MHz": 16.3}, "Au": {"Vzz_1e21_V_per_m2": -4.66, "asymmetry": 0.36, "isotope": "197Au", "quadrupole_coupling_size_MHz": 61.7, "highest_NQR_line_MHz": 31.5}, "Bi": {"Vzz_1e21_V_per_m2": -14.1, "asymmetry": 0.59, "Vzz_axis": "towards a neighbouring Pd", "isotope": "209Bi", "quadrupole_coupling_size_MHz": 144, "highest_NQR_line_MHz": 23.3}}}, "ground_state": {"method": "r²SCAN", "program": "our DFT code", "energy_above_hull_meV_per_atom": 34, "magnetic_order": "none"}, "notes_on_the_results": {"notes": ["The gradients are for atoms at rest. Vzz is the tensor's principal value of largest size. A coupling is the size of eQVzz/h, for the isotope's tabulated quadrupole moment Q (Stone, IAEA, INDC(NDS)-0833, 2021, and for Bi arXiv:2503.19488). A site's number counts its element's sites in the structure's order.", "By Löwdin's projections in our DFT code, Bi's p orbital along the axis of Vzz holds 1.06 electrons, and the two across it 0.99 each on average. These counts move charge from anions to cations, so they compare only between sites with like neighbours, and to about 0.03 electron. In our tests an imbalance of under 0.2 electron followed the gradient poorly.", "The gradient at Pd1, Pd2, Pd3 and Pd4 is what is left of large parts that cancel. In our repeats of gradients over 0.3 × 10²¹ V/m² that passed our other checks, our DFT code's and VASP's sizes differed by over a quarter at 3 of 36 sites of Pd.", "The gradient at Au is less sure than the known error says. Those of linear gold(I) were 11 to 38% too small, and those of square-planar gold(III) up to 1.9 mm/s off, most of all where the measured one is near zero.", "At Pd1, Pd2, Pd3, Pd4 and Au, a coarser mesh of k-points may change the gradient by up to a quarter, or by 0.04 × 10²¹ V/m² where it is small.", "Where the asymmetry is near 1, Vzz's sign and axis say little."]}, "run_times": {"this_property": ["Our DFT code, r²SCAN single point with electric field gradients (11 atoms, 1,080 k-points): 28 s on 16 vCPUs (Intel Xeon).", "Our DFT code, r²SCAN single point with electric field gradients on a coarser k-mesh as a check (11 atoms, 450 k-points): 29 s on 4 vCPUs (Intel Xeon).", "Our DFT code, r²SCAN single point (11 atoms, 450 k-points): 22 s on 16 vCPUs (AMD EPYC).", "Together these used 15 vCPU-minutes."]}}